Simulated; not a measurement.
{"material": "amorphous Sr₀.₈Hf₀.₂O₀.₇₃N₀.₃₁ on SiGe", "family": "amorphous insulators on silicon, germanium and other cubic channels", "design": {"channel": "SiGe", "host": "Sr", "guest": "Hf", "share": 0.2, "nitrogen": 0.3}, "what": "one cell of amorphous Sr₀.₈Hf₀.₂O₀.₇₃N₀.₃₁", "formula": "Hf10Sr40N16O36", "method": "Quenched from the melt with the learned potential PET-MAD, which also gave the vibrations, and relaxed with its cell in r²SCAN (our DFT code). The gap with vibrations is from one snapshot, so its difference from the gap at rest is noisy. A gap is at Γ. It passes over one filled level for every 20 anions, and up to as many empty ones that are spread over fewer than ten atoms. Our DFT code is version 0.2.0, and VASP is version 6.6.1, in our patched build r10. PET-MAD gives forces in two ways, as the gradient of its energy and by a quicker direct prediction, which needn't agree with it. This cell was quenched with the gradient, and the glasses in the method's own check against measurements with the direct forces. The optical permittivity is from r²SCAN in VASP.", "check_against_measurements": {"summary": "This method failed its check, against internal photoemission from one group on 12 channels and photoemission from seven groups on silicon. Between channels, a change in the insulator's conduction edge over the channel's valence edge was 0.68 eV off (root mean square), where 0.5 was allowed and predicting no change gives 0.70. A change of insulator was 0.69 eV off for electrons, against 0.64, and 0.87 for holes, against 0.92. Without silica, both were about twice as far off as predicting no change. Against internal photoemission, the conduction edges of insulators other than silica lay 0.5 eV too low on silicon, on average, and 0.5 eV too high on germanium. Barriers for holes were 0.7 eV too high on average, and Al₂O₃'s and HfO₂'s on silicon 0.9 to 2.3 eV too high. Nine of the alloy channels weren't compared, SiGe among them. The channel's gap, which the barrier for electrons subtracts, is unchecked, as are the density, the permittivity and the bonds.", "properties": {}}, "caveats": ["By our own rule, a cell is partly crystallised if its cations' strongest Bragg peak is over half a perfect crystal's. Glassy ones have 0.15 to 0.4 of it, and some lie between.", "The hybrid's gaps of these glasses can miss those of real films by about 2 eV either way. Silica's is 9.9 eV against a measured 8.9 (Afanas'ev and Stesmans, 2000)."], "quench_ps": 13.8, "partly_crystallised": false, "density_g_cm3": 5.234, "optical_permittivity_zz": 3.949, "gap_ev": {"r2scan": 1.678, "hse06": 2.32, "dielectric_dependent_pbe0": 3.049, "dielectric_dependent_pbe0_with_vibrations": 2.961}, "cations": {"Hf": {"anions_around": 4.3, "median_bond_angstrom": 2.024}, "Sr": {"anions_around": 5.05, "median_bond_angstrom": 2.555}}, "largest_force_left_ev_angstrom": 0.035, "structure_from_learned_potential": {"lattice_angstrom": [[12.515, 0.0, 0.0], [0.0, 12.515, 0.0], [0.0, 0.0, 12.515]], "sites_fractional": [["O", 0.5255, 0.8822, 0.9099], ["Hf", 0.0909, 0.1641, 0.1319], ["Sr", 0.4046, 0.2983, 0.9606], ["Sr", 0.7521, 0.9584, 0.1628], ["Sr", 0.1819, 0.7743, 0.9961], ["O", 0.8841, 0.4536, 0.5724], ["Sr", 0.5958, 0.062, 0.9671], ["Sr", 0.3869, 0.7619, 0.8254], ["Hf", 0.0855, 0.7873, 0.4952], ["Sr", 0.4754, 0.0117, 0.7206], ["O", 0.3244, 0.329, 0.4691], ["N", 0.7563, 0.3973, 0.0768], ["Sr", 0.2808, 0.0718, 0.8959], ["Sr", 0.0729, 0.5244, 0.5942], ["Sr", 0.927, 0.4833, 0.9034], ["O", 0.4614, 0.5915, 0.295], ["O", 0.179, 0.1894, 0.9982], ["O", 0.5794, 0.6487, 0.7503], ["Sr", 0.4838, 0.2219, 0.5023], ["O", 0.6942, 0.6471, 0.4719], ["Sr", 0.6033, 0.3006, 0.1817], ["Hf", 0.3183, 0.6837, 0.581], ["O", 0.9993, 0.3202, 0.9764], ["O", 0.7846, 0.8709, 0.9953], ["N", 0.5647, 0.8882, 0.1911], ["Sr", 0.9685, 0.0831, 0.4846], ["O", 0.1122, 0.1764, 0.7715], ["Sr", 0.7165, 0.0453, 0.6328], ["O", 0.2308, 0.587, 0.2014], ["Sr", 0.8199, 0.8283, 0.4794], ["N", 0.1716, 0.055, 0.2134], ["Sr", 0.696, 0.7956, 0.8343], ["Sr", 0.576, 0.7573, 0.586], ["N", 0.605, 0.373, 0.6113], ["Sr", 0.6306, 0.6865, 0.2539], ["N", 0.9439, 0.0953, 0.1167], ["N", 0.2667, 0.5794, 0.6918], ["Sr", 0.5905, 0.035, 0.3581], ["Sr", 0.017, 0.9359, 0.256], ["Sr", 0.8243, 0.1791, 0.2565], ["N", 0.8184, 0.9959, 0.3629], ["Sr", 0.7592, 0.3131, 0.486], ["Sr", 0.4619, 0.4973, 0.7069], ["O", 0.7827, 0.3685, 0.8049], ["Sr", 0.3616, 0.0178, 0.1745], ["O", 0.0706, 0.2563, 0.4883], ["Hf", 0.0271, 0.3553, 0.3658], ["O", 0.5359, 0.382, 0.8436], ["O", 0.5405, 0.0171, 0.5451], ["Hf", 0.198, 0.5364, 0.8341], ["O", 0.4878, 0.4083, 0.08], ["N", 0.1067, 0.2946, 0.2403], ["Sr", 0.1431, 0.4338, 0.1026], ["N", 0.2427, 0.4036, 0.9236], ["O", 0.3951, 0.0766, 0.3585], ["O", 0.8418, 0.6554, 0.8288], ["O", 0.0775, 0.5031, 0.3929], ["N", 0.8092, 0.613, 0.2284], ["N", 0.0801, 0.4221, 0.7704], ["Sr", 0.3288, 0.9689, 0.5083], ["N", 0.6192, 0.1434, 0.7823], ["N", 0.1136, 0.943, 0.5191], ["O", 0.6237, 0.2383, 0.3665], ["Sr", 0.8257, 0.2356, 0.9907], ["O", 0.072, 0.6443, 0.8657], ["Sr", 0.9359, 0.3007, 0.6861], ["Sr", 0.3385, 0.7342, 0.282], ["Sr", 0.8666, 0.7048, 0.0536], ["Sr", 0.6231, 0.4968, 0.9745], ["N", 0.8731, 0.3752, 0.32], ["O", 0.2445, 0.8948, 0.8576], ["Hf", 0.506, 0.8193, 0.0604], ["Sr", 0.2181, 0.2593, 0.6246], ["O", 0.8426, 0.1752, 0.5861], ["Hf", 0.9739, 0.7284, 0.7697], ["O", 0.3527, 0.8105, 0.1002], ["Hf", 0.6406, 0.303, 0.7561], ["O", 0.3868, 0.819, 0.6345], ["O", 0.4427, 0.6032, 0.5352], ["Hf", 0.8544, 0.4676, 0.1798], ["Sr", 0.871, 0.5788, 0.4219], ["O", 0.3153, 0.0942, 0.6596], ["Sr", 0.2828, 0.4969, 0.3759], ["N", 0.2245, 0.7077, 0.4515], ["Sr", 0.5628, 0.5035, 0.4369], ["O", 0.0187, 0.8069, 0.1064], ["O", 0.4221, 0.1098, 0.0133], ["Sr", 0.9558, 0.9524, 0.9778], ["O", 0.2938, 0.633, 0.929], ["Sr", 0.2322, 0.1825, 0.359], ["O", 0.9786, 0.5316, 0.0933], ["O", 0.9832, 0.7707, 0.3757], ["O", 0.9892, 0.8777, 0.806], ["Sr", 0.3889, 0.566, 0.0898], ["Sr", 0.1314, 0.9782, 0.716], ["Hf", 0.1213, 0.2991, 0.88], ["N", 0.995, 0.7098, 0.6108], ["O", 0.6927, 0.1411, 0.1148], ["Sr", 0.0541, 0.6512, 0.2415], ["O", 0.7261, 0.855, 0.653], ["O", 0.5614, 0.6718, 0.0601], ["Sr", 0.7483, 0.5451, 0.6776]]}, "structure_after_r2scan": {"lattice_angstrom": [[12.602, -0.128, -0.023], [-0.128, 12.241, 0.396], [-0.023, 0.396, 12.54]], "sites_fractional": [["O", 0.5313, 0.8859, 0.9051], ["Hf", 0.0841, 0.1755, 0.1193], ["Sr", 0.4179, 0.2836, 0.9513], ["Sr", 0.7582, 0.9582, 0.1719], ["Sr", 0.1705, 0.7574, 0.9669], ["O", 0.8757, 0.4651, 0.5706], ["Sr", 0.6099, 0.0598, 0.9681], ["Sr", 0.3989, 0.7448, 0.8345], ["Hf", 0.0905, 0.7978, 0.4905], ["Sr", 0.4405, 0.0168, 0.7552], ["O", 0.3223, 0.3296, 0.4584], ["N", 0.76, 0.4064, 0.0707], ["Sr", 0.2618, 0.0049, 0.0025], ["Sr", 0.0599, 0.5306, 0.592], ["Sr", 0.9273, 0.4778, 0.9019], ["O", 0.4558, 0.5943, 0.291], ["O", 0.1187, 0.1237, 0.9651], ["O", 0.5715, 0.6495, 0.7672], ["Sr", 0.4712, 0.2172, 0.5085], ["O", 0.6963, 0.6555, 0.4745], ["Sr", 0.6094, 0.3054, 0.1847], ["Hf", 0.317, 0.6773, 0.5797], ["O", 0.0205, 0.3118, 0.9954], ["O", 0.7871, 0.8952, 0.9925], ["N", 0.5579, 0.8895, 0.1905], ["Sr", 0.9583, 0.0819, 0.5012], ["O", 0.0849, 0.1778, 0.7409], ["Sr", 0.7021, 0.0365, 0.6515], ["O", 0.2287, 0.5933, 0.1955], ["Sr", 0.8256, 0.8247, 0.4907], ["N", 0.1914, 0.0693, 0.1905], ["Sr", 0.6945, 0.7917, 0.8451], ["Sr", 0.571, 0.7747, 0.593], ["N", 0.607, 0.3826, 0.6128], ["Sr", 0.627, 0.6926, 0.2496], ["N", 0.9458, 0.095, 0.1373], ["N", 0.2614, 0.5499, 0.6756], ["Sr", 0.6051, 0.0347, 0.3805], ["Sr", 0.0342, 0.9441, 0.2542], ["Sr", 0.8262, 0.1801, 0.2662], ["N", 0.8094, 0.9988, 0.3748], ["Sr", 0.7528, 0.319, 0.486], ["Sr", 0.4642, 0.492, 0.7093], ["O", 0.7922, 0.3481, 0.8114], ["Sr", 0.3977, 0.0381, 0.1995], ["O", 0.0606, 0.2571, 0.4806], ["Hf", 0.0274, 0.361, 0.3561], ["O", 0.5506, 0.3819, 0.8456], ["O", 0.5391, 0.9831, 0.5614], ["Hf", 0.1975, 0.5109, 0.8202], ["O", 0.4866, 0.4031, 0.0764], ["N", 0.108, 0.3049, 0.2331], ["Sr", 0.1457, 0.4454, 0.0863], ["N", 0.2483, 0.3601, 0.89], ["O", 0.4032, 0.0864, 0.3741], ["O", 0.844, 0.658, 0.8389], ["O", 0.0747, 0.5095, 0.3916], ["N", 0.8061, 0.6248, 0.2147], ["N", 0.0645, 0.4138, 0.775], ["Sr", 0.3358, 0.9633, 0.5149], ["N", 0.6043, 0.1426, 0.7838], ["N", 0.1189, 0.9566, 0.5048], ["O", 0.6231, 0.2366, 0.3721], ["Sr", 0.8269, 0.2424, 0.9995], ["O", 0.0749, 0.6319, 0.8452], ["Sr", 0.9297, 0.2973, 0.6795], ["Sr", 0.3352, 0.7436, 0.2732], ["Sr", 0.8767, 0.7215, 0.0441], ["Sr", 0.6207, 0.5079, 0.9674], ["N", 0.8725, 0.3822, 0.3167], ["O", 0.2745, 0.901, 0.8478], ["Hf", 0.4976, 0.8308, 0.0571], ["Sr", 0.2153, 0.2741, 0.6166], ["O", 0.8235, 0.1723, 0.5907], ["Hf", 0.9744, 0.7321, 0.7695], ["O", 0.3435, 0.8195, 0.0847], ["Hf", 0.6463, 0.3015, 0.7568], ["O", 0.3773, 0.8054, 0.6478], ["O", 0.4496, 0.6156, 0.5382], ["Hf", 0.8542, 0.4784, 0.1733], ["Sr", 0.8684, 0.5855, 0.4085], ["O", 0.3171, 0.1095, 0.634], ["Sr", 0.2763, 0.4993, 0.3716], ["N", 0.2297, 0.7209, 0.449], ["Sr", 0.5573, 0.5097, 0.4425], ["O", 0.0346, 0.8209, 0.0975], ["O", 0.4302, 0.0934, 0.0138], ["Sr", 0.9673, 0.9782, 0.9723], ["O", 0.2835, 0.6028, 0.9283], ["Sr", 0.2246, 0.1757, 0.3599], ["O", 0.9822, 0.5429, 0.0883], ["O", 0.9886, 0.7738, 0.3727], ["O", 0.0223, 0.8672, 0.8291], ["Sr", 0.3933, 0.562, 0.1], ["Sr", 0.1521, 0.9925, 0.7198], ["Hf", 0.1128, 0.2733, 0.8683], ["N", 0.9972, 0.7234, 0.6115], ["O", 0.6959, 0.1447, 0.1218], ["Sr", 0.0584, 0.6591, 0.2361], ["O", 0.7416, 0.8417, 0.6643], ["O", 0.5491, 0.6805, 0.0549], ["Sr", 0.7462, 0.5609, 0.6669]]}, "run_times": ["r²SCAN and HSE06 on the channel's crystal in our DFT code (8 atoms): 40 s on 16 vCPUs (AMD EPYC).", "melt and quench of the insulator on the channel with PET-MAD, 10 runs (223 atoms): 496 to 1,377 s each on 16 vCPUs (AMD EPYC, Intel Xeon).", "r²SCAN relaxation of the stack in our DFT code, 10 runs (223 atoms): 340 to 1,038 s each on 16 vCPUs (AMD EPYC, Intel Xeon).", "melt, quench and vibrations of the glass with PET-MAD, on its energy's gradient, 6 runs (102 atoms): 2,500 to 3,057 s each on 4 vCPUs (AMD EPYC).", "r²SCAN relaxation of the glass in our DFT code, 6 runs (102 atoms): 167 to 1,111 s each on 16 vCPUs (AMD EPYC, Intel Xeon).", "levels of the glass in our DFT code, once with HSE06 and twice with dielectric-dependent PBE0, 6 runs (102 atoms): 448 to 705 s each on 16 vCPUs (AMD EPYC, Intel Xeon)."]}